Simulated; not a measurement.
{"formula": "C8H18Cl2N6O4Pt", "space_group": "P-1", "property": "refractive index and optical absorption", "method": {"name": "r²SCAN+rVV10 by independent particles, moved to HSE06's gap, without excitons, local fields, phonons or spin–orbit coupling", "program": "dft", "known_error": "In our tests on three crystals of molecules or rare-gas atoms the refractive index was 6 to 9% too high, partly because their relaxed cells are denser than the measured ones."}, "notes": ["If p, d or f levels of Pt form a band edge, spin–orbit coupling mixes them, which can brighten a weak or forbidden transition, though not one that parity forbids, and can shrink the spread between polarisations.", "If this gap lies between the filled and the empty d levels of Pt, excitations within that shell can absorb light far below it.", "The onsets rest on HSE06's gap, which is too narrow in such crystals, and leave out excitons, which lower a real edge and so take back much of that error, or reverse it. In our two tests, that gap lay 0.3 and 0.4 eV above the measured edge of absorption.", "Coordinates of k are in the reciprocal axes of the conventional cell.", "The remaining notes are on the crystal's structure and ground state.", "In a crystal of molecules, the gap in r²SCAN+rVV10 was typically 35 to 45% narrower than by G₀W₀ in our tests.", "With spin–orbit coupling a gap in r²SCAN+rVV10 is usually too narrow, so it needn't be nearer the real one than the gap without."], "caution": "Some of these results are doubtful; see the notes after them.", "values": {"refractive_index_at_long_wavelengths": 1.73, "electronic_permittivity": 3.0, "refractive_index_at_589_nm": 1.76, "refractive_index_at_589_nm_by_polarisation": {"at 39° from b": 1.66, "at 54° from a": 1.78, "at 56° from b": 1.84}, "birefringence_at_long_wavelengths": 0.166, "birefringence_at_589_nm": 0.178, "abbe_number": 39, "onset_of_direct_absorption_at_1_per_μm_eV": 5.06, "onset_above_band_gap_eV": 0.5, "onset_of_direct_absorption_at_10_per_μm_eV": 5.16, "direct_absorption_at_589_nm_per_μm": 0, "efficiency_of_an_ideal_solar_cell_0.5_μm_thick_by_direct_absorption_percent": 0.0}, "structure": {"cell": {"a": 6.866, "b": 6.919, "c": 8.932, "alpha": 74.18, "beta": 73.01, "gamma": 63.19}, "sites": [["Pt", "1a", 0, 0, 0], ["C", "2i", 0.1263, 0.3016, 0.7105], ["C", "2i", 0.2635, 0.9394, 0.4299], ["C", "2i", 0.3277, 0.3156, 0.589], ["C", "2i", 0.4239, 0.0135, 0.7773], ["O", "2i", 0.0665, 0.5654, 0.2919], ["O", "2i", 0.4433, 0.6338, 0.1659], ["N", "2i", 0.1972, 0.1172, 0.82], ["N", "2i", 0.4545, 0.1624, 0.1364], ["N", "2i", 0.5038, 0.1099, 0.6367], ["H", "2i", 0.1659, 0.1162, 0.4069], ["H", "2i", 0.2012, 0.8568, 0.3787], ["H", "2i", 0.244, 0.8853, 0.5582], ["H", "2i", 0.3066, 0.3363, 0.4683], ["H", "2i", 0.3541, 0.4553, 0.6008], ["H", "2i", 0.2859, 0.2191, 0.1639], ["H", "2i", 0.3076, 0.6063, 0.1957], ["H", "2i", 0.4312, 0.5072, 0.8432], ["H", "2i", 0.4768, 0.7772, 0.9756], ["Cl", "2i", 0.075, 0.7309, 0.8612]], "relaxed_in": "r²SCAN+rVV10", "starting_structure": "a measured one from the Crystallography Open Database"}, "ground_state": {"method": "r²SCAN+rVV10", "program": "dft", "energy_above_hull_meV_per_atom": 141, "magnetic_order": "none"}, "notes_on_the_results": {"notes": ["Every transition is moved up by 1.30 eV, which makes the least direct gap 4.62 eV, as in HSE06. The band gap in HSE06 is 4.56 eV, and without phonons nothing is absorbed between the two.", "The transition across r²SCAN+rVV10's least direct gap, at the zone-boundary point k = (0.5, 0.5, 0), is forbidden or nearly so: its Kane energy 2|p|²/m is under 0.01 eV. The first transition at that point whose mean Kane energy is 1 eV or more lies 1.60 eV higher.", "Direct absorption that is under 1 per μm, but can still matter in a thick piece, begins at the least direct gap of 4.62 eV.", "Some polarisation reaches 1 per μm at 5.04 eV, and at 5.19 eV all of them do, a spread of 0.16 eV. The first polarisation lies at 51° from a and the last at 49° from a, 81° apart.", "Up to 12 eV, the mean ε₂, smoothed by 0.1 eV, has 5 peaks, of which the lowest in energy and the most prominent are 0.81 at 5.3 eV, 4.2 at 6.9 eV, 5.7 at 7.6 eV and 2.4 at 8.7 eV.", "Spin–orbit coupling, which is left out, narrows the least direct gap by 0.11 eV, and may move the onsets by as much.", "The remaining notes are on the crystal's structure and ground state.", "Its volume ends 8% smaller than in the measured structure from which it began. The calculation leaves out thermal and zero-point expansion."]}, "run_times": {"this_property": ["HSE06 single point with band energies (39 atoms, 18 k-points, bands at 7 k-points): 34 s on 16 vCPUs (Intel Xeon).", "r²SCAN+rVV10 single point with independent-particle optics (39 atoms, 48 k-points, 163 bands, k·p interpolation between the k-points): 35 s on 16 vCPUs (Intel Xeon).", "r²SCAN+rVV10 single point with independent-particle optics (39 atoms, 48 k-points, 1 k-point for the optics, 59 empty bands): 13 s on 16 vCPUs (AMD EPYC).", "Together these used 22 vCPU-minutes."]}}